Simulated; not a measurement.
{"film": "organosilicate glass (SiCOH) with one methyl group to three Si", "gas": "HF", "method": "Plane-wave PAW DFT in VASP 6.6.1, at Γ, in fixed periodic cells with one neutral molecule or atom of the gas. The learned potential PET-MAD-S 1.6, with D3, proposed the sites and paths, and chose the optimiser's steps. Any structure here was then relaxed on r²SCAN+rVV10's own forces, with a cutoff of 400 eV and VASP's standard PAW datasets for most non-metals. Those settings also gave the vibrations, and leave multiple bonds such as N₂'s about 1% too long. Energies are single points at those structures, with more accurate datasets and a cutoff of 600 eV, in r²SCAN+rVV10, rev-vdW-DF2, PBE0-D3(BJ) and r²SCAN. The last lacks long-range dispersion, and any of them may prefer another site or path than the first's. Spin is assumed to be absent. Energies have no zero-point or thermal term, unless they say so.", "cells": "The film is modelled by 5 periodic cells, with no surface, which were chosen from 12 for a low energy and a wide gap. Each was built from chosen groups, with no dangling bond, by Wooten, Winer and Weaire's bond switching on our own rough springs, at a chosen 1.72 g/cm³, so its chemistry is assumed, and a deposited film has more defects. The learned potential PET-MAD-S 1.6 then relaxed each, with or without a brief anneal, and kept whichever of 60 or more local disturbances lowered it, and r²SCAN+rVV10 relaxed it to zero stress. This case tried 5 of them, with their atoms relaxed again in VASP.", "check_against_measurements": "This case has no verdict of its own. r²SCAN+rVV10's medians, with zero-point energy, were compared with measurements by marks that were set beforehand. For He, Ne, H₂, O₂, Ar and N₂ in plain, melt-quenched amorphous SiO₂ they're 0.07 eV from silica glass's heats of solution on average, and five bind too strongly. That passes the mark of 0.1 eV, but is 64% of their mean size, so it shows little more than that they're small. SiO₂ of ordinary density that was built by bond switching does the same.", "known_errors": "These are in r²SCAN+rVV10, with percentages of the values' mean size. A case's cells scatter by 0.12 eV (33%) on average, as a standard deviation, so a median of five is itself rough. In cells of 22 films, nearly all of light elements, eight k-points, relaxing at the final settings, or single points in a second code (our DFT code) each moved the value by at most 0.006 eV (under 2%) on average, as did eight copies of the cell with one molecule, in the learned potential. A harder search from another seed found a site more than 0.05 eV lower in 1 of 30 cells, by 0.38 eV (57% of that one).", "film_alone": {"atoms_in_a_cell": {"Si": 30, "C": 10, "O": 55, "H": 30}, "density_g_per_cm3": 1.81, "median_gap_at_Γ_eV": {"r²SCAN+rVV10": 6.2, "rev-vdW-DF2": 5.37, "PBE0-D3(BJ)": 8.0, "r²SCAN": 6.34}}, "definitions": "A cell's energy of solution is that of moving one molecule or atom from the vacuum to the lowest site found in that cell, and is negative where it binds. The gas has to stay whole, with no new covalent bond, though it may bind to a metal's ion, and H₂O, NH₃, HF and H₂ to any cation. The potential relaxed it from dozens of starts in each cell, and r²SCAN+rVV10 from the lowest few of those. A real film also has rare sites that cells so small lack, which could hold the first of a gas more tightly. The gas's vibrations are harmonic, with the film held. One whose force constant is negative or under 0.05 eV/Å² is listed as soft, and is raised to that wherever it's used. The film's strain energy is that of its atoms as they stand, with the gas taken away, minus the relaxed film's. Two of the film's atoms count as bonded up to 0.33 Å beyond their covalent radii's sum, but not a metal to a metal, Si or Ge, nor two cations that only share an edge. A bond is listed as broken or made only if their distance also changes by more than 0.5 Å.", "cells_with_a_value": 5, "free_gas_in_r²SCAN+rVV10": {"bonds_Å": [0.929], "wavenumbers_per_cm": [4100]}, "median_energy_of_solution_eV": {"r²SCAN+rVV10": -0.55, "rev-vdW-DF2": -0.5, "PBE0-D3(BJ)": -0.48, "r²SCAN": -0.44}, "methods_with_dispersion_agree": {"on_the_sign": true, "spread_eV": 0.07, "as_a_percent_of_r²SCAN+rVV10's": 13}, "r²SCAN+rVV10's_median_with_the_gas's_zero-point_energy_eV": -0.48, "by_cell": {"cell 1": {"energy_above_the_free_gas_eV": {"r²SCAN+rVV10": -0.61, "rev-vdW-DF2": -0.54, "PBE0-D3(BJ)": -0.51, "r²SCAN": -0.47}, "r²SCAN+rVV10": {"zero-point_energy_above_the_free_gas's_eV": 0.07, "gas's_wavenumbers_per_cm": [70, 80, 210, 680, 830, 3420], "gas's_bonds_Å": [0.958], "nearest_contacts_Å": "H···O 1.63, F···H 2.34, F···H 2.62, H···Si 2.70, H···H 2.72, H···Si 2.79", "gas's_Bader_charge": -0.05, "from_its_centre_to_the_untouched_film's_nearest_atom_Å": 2.34, "film's_largest_move_Å": "H 0.11", "film's_strain_energy_eV": 0.06, "film's_bonds_changed": "none", "gas's_atoms_from_its_centre_Å": "F -0.01 -0.02 0.04; H 0.14 0.39 -0.81", "film's_atoms_within_4_Å_of_that_centre": "H -0.56 -2.10 0.96; O 0.18 1.13 -2.26; H -2.55 0.22 0.64; H -0.95 2.71 0.07; O -0.35 -0.23 3.05; O 2.93 -0.64 -0.83; O 2.15 -0.40 2.27; O 0.97 1.97 2.31; Si 1.08 0.53 3.05; O 1.03 -1.24 -2.98; C -0.52 -3.17 1.19; C -1.39 3.02 -0.88; Si 0.22 0.04 -3.49; H -1.21 -2.87 -1.63; H -2.31 2.45 -1.04; Si -0.23 2.73 -2.27; C -3.48 -0.34 0.77; H -3.32 -1.34 0.37; H 0.05 -3.66 0.40; O 2.92 1.84 -1.40; O 1.97 -3.03 -1.37; Si 3.15 -2.23 -0.62; Si 3.80 0.69 -0.71"}}, "cell 2": {"energy_above_the_free_gas_eV": {"r²SCAN+rVV10": -0.55, "rev-vdW-DF2": -0.52, "PBE0-D3(BJ)": -0.5, "r²SCAN": -0.45}, "r²SCAN+rVV10": {"zero-point_energy_above_the_free_gas's_eV": 0.07, "gas's_wavenumbers_per_cm": ["soft", 70, 170, 650, 730, 3560], "gas's_bonds_Å": [0.952], "nearest_contacts_Å": "H···O 1.70, F···H 2.57, H···O 2.75, H···Si 2.80, H···Si 2.81, F···H 2.88", "gas's_Bader_charge": -0.04, "from_its_centre_to_the_untouched_film's_nearest_atom_Å": 2.65, "film's_largest_move_Å": "H 0.23", "film's_strain_energy_eV": 0.05, "film's_bonds_changed": "none", "gas's_atoms_from_its_centre_Å": "F -0.01 -0.04 -0.03; H 0.24 0.68 0.55", "film's_atoms_within_4_Å_of_that_centre": "O 0.53 1.92 1.68; H -1.94 -0.48 -1.67; H 2.35 -1.66 -0.24; H -2.70 -1.49 0.64; O 2.53 0.33 2.02; H -2.15 -1.37 2.31; H -0.35 -0.66 -3.36; O -2.90 1.89 -0.25; Si -0.75 2.90 1.97; H 0.45 -2.15 2.83; O -2.05 1.96 2.20; H 0.92 -1.82 -2.96; Si 1.82 1.60 2.67; C -2.92 -0.25 -2.11; C 3.39 -1.34 -0.10; C -2.60 -2.05 1.58; H -1.89 -2.87 1.41; H 3.60 -0.53 -0.80"}}, "cell 3": {"energy_above_the_free_gas_eV": {"r²SCAN+rVV10": -0.53, "rev-vdW-DF2": -0.45, "PBE0-D3(BJ)": -0.44, "r²SCAN": -0.41}, "r²SCAN+rVV10": {"zero-point_energy_above_the_free_gas's_eV": 0.08, "gas's_wavenumbers_per_cm": [70, 120, 190, 710, 750, 3480], "gas's_bonds_Å": [0.956], "nearest_contacts_Å": "H···O 1.67, F···H 2.30, F···H 2.50, F···H 2.56, F···H 2.58, H···O 2.69", "gas's_Bader_charge": -0.04, "from_its_centre_to_the_untouched_film's_nearest_atom_Å": 2.27, "film's_largest_move_Å": "H 0.23", "film's_strain_energy_eV": 0.06, "film's_bonds_changed": "none", "gas's_atoms_from_its_centre_Å": "F 0.00 0.05 0.01; H 0.06 -0.89 -0.16", "film's_atoms_within_4_Å_of_that_centre": "H -2.28 -0.13 -0.27; H 2.41 0.70 0.07; O 0.30 -2.53 -0.36; H -1.45 -0.08 2.15; H -0.48 2.48 0.67; O 1.70 -1.88 1.73; H -2.22 2.20 0.74; C -3.14 -0.79 -0.21; C 3.25 0.06 0.36; O -0.25 -1.79 -2.77; H -2.86 -1.68 0.37; C -1.41 2.81 1.14; Si 1.22 -3.14 0.85; H 3.39 -0.67 -0.44; Si 2.79 -0.69 1.98; C -1.88 -0.71 2.93; Si 0.34 -3.04 -1.94; H -1.88 -1.74 2.58; H -1.35 2.61 2.22; O 2.23 0.50 2.92; O -2.18 0.00 -3.04; H -3.37 -1.15 -1.22"}}, "cell 4": {"energy_above_the_free_gas_eV": {"r²SCAN+rVV10": -0.56, "rev-vdW-DF2": -0.5, "PBE0-D3(BJ)": -0.48, "r²SCAN": -0.44}, "r²SCAN+rVV10": {"zero-point_energy_above_the_free_gas's_eV": 0.07, "gas's_wavenumbers_per_cm": [50, 70, 190, 660, 760, 3510], "gas's_bonds_Å": [0.954], "nearest_contacts_Å": "H···O 1.67, F···H 2.56, H···Si 2.73, H···O 2.77, H···Si 2.91, F···O 3.05", "gas's_Bader_charge": -0.04, "from_its_centre_to_the_untouched_film's_nearest_atom_Å": 2.62, "film's_largest_move_Å": "H 0.12", "film's_strain_energy_eV": 0.06, "film's_bonds_changed": "none", "gas's_atoms_from_its_centre_Å": "F 0.00 -0.03 0.03; H 0.00 0.65 -0.63", "film's_atoms_within_4_Å_of_that_centre": "O -0.02 1.89 -1.74; H 1.68 -1.06 1.67; O -0.06 -3.08 0.01; O -0.56 3.13 0.49; O -1.13 -2.05 2.21; Si 0.11 -2.89 1.61; O 0.28 -2.24 -2.44; C 1.72 -2.11 1.98; O -1.84 0.35 2.85; O -3.15 -0.91 0.94; Si -0.74 3.23 -1.12; Si -2.37 -1.07 2.35; O 0.25 0.08 -3.63; Si -0.44 -3.34 -1.52; H 2.75 2.26 1.05; O -3.44 1.40 -0.26; Si 0.40 1.67 -3.33; Si 1.08 -1.30 -3.44; H 2.52 -2.59 1.40; O -0.31 2.43 3.07; O 2.56 -0.94 -2.86"}}, "cell 5": {"energy_above_the_free_gas_eV": {"r²SCAN+rVV10": -0.51, "rev-vdW-DF2": -0.43, "PBE0-D3(BJ)": -0.43, "r²SCAN": -0.39}, "r²SCAN+rVV10": {"zero-point_energy_above_the_free_gas's_eV": 0.07, "gas's_wavenumbers_per_cm": [50, 90, 210, 680, 790, 3500], "gas's_bonds_Å": [0.954], "nearest_contacts_Å": "H···O 1.64, F···H 2.58, F···H 2.58, F···H 2.71, H···Si 2.73, H···O 2.75", "gas's_Bader_charge": -0.05, "from_its_centre_to_the_untouched_film's_nearest_atom_Å": 2.45, "film's_largest_move_Å": "H 0.21", "film's_strain_energy_eV": 0.06, "film's_bonds_changed": "none", "gas's_atoms_from_its_centre_Å": "F 0.00 0.02 0.04; H 0.02 -0.44 -0.79", "film's_atoms_within_4_Å_of_that_centre": "O 0.00 -1.30 -2.19; H 1.28 -1.73 1.42; H -0.17 0.50 2.57; H 1.15 1.50 2.00; C 0.32 1.47 2.71; O -1.21 2.34 -1.75; O 2.49 -1.44 -1.46; O 1.02 3.08 -0.58; O -1.21 2.99 0.80; C 2.14 -2.38 1.23; Si -0.58 3.35 -0.64; Si 1.49 -1.82 -2.64; Si -1.46 -1.35 -2.98; O -1.99 0.17 -3.04; Si 3.25 -1.65 -0.03; H -2.79 -2.18 -1.10; Si -0.86 2.83 2.37; O 3.84 -0.23 0.48; H 1.77 -3.36 0.90; Si -2.38 1.68 -2.61; O 3.32 1.88 -0.97"}}}, "run_times": ["r²SCAN+rVV10 relaxation and vibrations of the free gas, in VASP (2 atoms): 341 s on 16 vCPUs (Intel Xeon).", "single points in r²SCAN+rVV10, then rev-vdW-DF2, then r²SCAN, then PBE0-D3(BJ), in VASP, 16 runs (2 to 127 atoms): 238 to 1,964 s each on 16 vCPUs (AMD EPYC, Intel Xeon).", "r²SCAN+rVV10 relaxation of the film alone, in VASP, 7 runs (125 atoms): 247 to 545 s each on 16 vCPUs (AMD EPYC, Intel Xeon).", "the search for sites and paths with the learned potential PET-MAD-S 1.6, 5 runs (127 atoms): 7,156 to 10,782 s each on 16 vCPUs (AMD EPYC).", "r²SCAN+rVV10 relaxation of the gas at a site, in VASP, 20 runs (127 atoms): 211 to 783 s each on 16 vCPUs (AMD EPYC, Intel Xeon).", "r²SCAN+rVV10 search for the saddle at a top, in VASP, 63 runs (127 atoms): 330 to 2,887 s each on 16 vCPUs (AMD EPYC, Intel Xeon).", "r²SCAN+rVV10 relaxations from both sides of the highest top, in VASP, 5 runs (127 atoms): 710 to 2,039 s each on 16 vCPUs (AMD EPYC, Intel Xeon).", "single points in r²SCAN+rVV10, in VASP, 10 runs (125 atoms): 245 to 365 s each on 16 vCPUs (AMD EPYC, Intel Xeon).", "r²SCAN+rVV10 vibrations of the gas in the held film, in VASP, 10 runs (127 atoms): 578 to 1,029 s each on 16 vCPUs (AMD EPYC, Intel Xeon)."]}